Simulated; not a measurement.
{"property": "how strain changes a point defect's energies", "host": "zinc-blende CdTe", "formula": "CdTe", "defect": "Nb on a site of Cd", "symbol": "Nb_Cd", "method": "Plane-wave PAW DFT, in a supercell of 256 sites with one k-point away from Γ, Gaussian smearing of 0.01 eV and no symmetry, at 0 K and without vibrations, dispersion or spin–orbit coupling. Each charge starts from its own lowest site, structure and spin, which a search of many sites, rebonded shapes and random moves had found in r²SCAN and HSE06, without strain. HSE06 relaxed the atoms to 0.005 eV/Å without strain, and to 0.01 at each strain of the series. DD-r²SCAN and r²SCAN each moved the atoms again, without strain. Each method has its own lattice and elastic constants, and its cutoff's middle is 390 eV in HSE06, 450 eV in DD-r²SCAN and 450 eV in r²SCAN. DD-r²SCAN is a dielectric-dependent global hybrid on r²SCAN, whose 13.3% of exact exchange is the inverse of r²SCAN's optical permittivity. Each relaxed cell was searched for lower electronic states, with an open shell's net spin held. A strained one starts from the unstrained structure and magnetic order, so another form may come lower under strain. Dipoles come from the stress less the perfect supercell's, averaged over the defect's own symmetry. Charged formation energies have Kumagai and Oba's correction, with r²SCAN's static permittivity and its slope in the strain. Their dipoles take the band edge's own slope, in place of the program's estimated offset.", "known_error": "Against measurements, and as a share of their mean size, HSE06 missed the volumes of 12 dopants in Si, Ge, GaAs and diamond by 20% on average, the pressure shifts of 16 levels in Si, Ge, GaAs and InP by 19%, and the traceless dipoles of 6 defects in Si and diamond by 26%, with every clear sign right. Most of those levels' shifts are largely the band's own. No other host was checked, and so no oxide or nitride.", "definitions": "Strain and stress are positive in tension. The conventional cell's a lies along x and its b in the plane of x and y, and tensors are listed as xx, yy, zz, yz, xz and xy. The elastic dipole is minus the formation energy's slope in the strain, with the atoms' chemical potentials fixed. The relaxation volume is that energy's slope in the pressure, where 1 Å³ is 6.24 meV/GPa. It's the crystal's change of volume at a fixed number of sites. An atom's listed neighbours are only its nearest, and may leave out bonds that are over about a tenth longer. A charged defect's values depend on where its electrons go, and have the Fermi level tied to the valence band's top unless they name the conduction band. Where a strain splits either edge, dipoles and slopes take its mean, while the series takes the highest valence state and the lowest conduction one. Under biaxial strain the crystal is a film on the named plane with a free face, and under uniaxial stress a bar along the named direction with free sides, both by linear elasticity. Slopes are for the printed orientation under each equivalent plane or direction. The series takes at each sign the one that lowers the energy most, as if the defect could turn. Each charge is oriented and turned by itself, so the difference of two charges' printed slopes needn't be a level's.", "notes": [], "host_crystal": {"space_group": "F-43m", "a_b_c_Å": {"HSE06": [6.564, 6.564, 6.564], "DD-r²SCAN": [6.542, 6.542, 6.542], "r²SCAN": [6.557, 6.557, 6.557]}, "volume_per_atom_Å3": {"HSE06": 35.35, "DD-r²SCAN": 34.99, "r²SCAN": 35.25}, "bulk_modulus_GPa": {"HSE06": 40, "DD-r²SCAN": 42, "r²SCAN": 40}, "elastic_constants_in_HSE06_GPa": {"C11": 52, "C12": 33, "C44": 20}, "band_gap_eV": {"HSE06": 1.5, "DD-r²SCAN": 1.83, "r²SCAN": 1.17}, "gap_under_pressure_meV_per_GPa": {"HSE06": 86.0, "DD-r²SCAN": 83.7, "r²SCAN": 79.7}, "dipole_to_add_per_unit_charge_for_the_conduction_band_in_HSE06_eV": [3.4, 3.4, 3.4, 0.0, 0.0, 0.0]}, "states": [{"charge": 2, "net_spin_μB": 1, "structure_in_HSE06": {"point_group_within_0.04_Å": "-42m", "in_words": "One Nb has 4 Te at 2.69 Å, and lies on a site of Cd, which in the perfect crystal has 4 neighbours at a mean 2.84 Å. The largest moments, in μB, are 0.90 on Nb.", "nearest_atoms_Å": ["Nb 0.00 0.00 0.00", "Te -1.54 -1.54 -1.58", "Te 1.54 1.54 -1.58", "Te 1.54 -1.54 1.58", "Te -1.54 1.54 1.58"]}, "Bader_charges_and_volumes_in_HSE06": "Nb +1.36 e and 20.7 Å³; the perfect host's Cd +0.63 e and 24.9 Å³; the perfect host's Te -0.63 e and 45.7 Å³", "elastic_dipole_eV": {"HSE06": [3.0, 3.0, 3.1, 0.0, 0.0, 0.0], "DD-r²SCAN": [3.1, 3.1, 3.2, 0.0, 0.0, 0.0], "r²SCAN": [2.8, 2.8, 2.9, 0.0, 0.0, 0.0]}, "relaxation_volume_Å3": {"HSE06": 12.4, "DD-r²SCAN": 12.0, "r²SCAN": 11.4}, "relaxation_volume_with_the_Fermi_level_at_the_conduction_band_Å3": {"HSE06": 39.9, "DD-r²SCAN": 38.8, "r²SCAN": 36.9}, "slopes_of_the_formation_energy": {"meV_per_%_of_biaxial_strain": {"(0 0 1)": {"HSE06": -20, "DD-r²SCAN": -19, "r²SCAN": -18}, "(0 1 0), (1 0 0)": {"HSE06": -22, "DD-r²SCAN": -22, "r²SCAN": -19}}, "meV_per_%_of_strain_under_uniaxial_stress": {"[1 1 0], [1 -1 0]": {"HSE06": -10, "DD-r²SCAN": -9, "r²SCAN": -9}, "[1 0 -1], [0 1 1], [0 1 -1], [1 0 1]": {"HSE06": -11, "DD-r²SCAN": -11, "r²SCAN": -10}}}}, {"charge": 1, "net_spin_μB": 2, "structure_in_HSE06": {"point_group_within_0.04_Å": "-43m", "in_words": "One Nb has 4 Te at 2.76 Å, and lies on a site of Cd, which in the perfect crystal has 4 neighbours at a mean 2.84 Å. The largest moments, in μB, are 1.70 on Nb.", "nearest_atoms_Å": ["Nb 0.00 0.00 0.00", "Te -1.59 -1.59 -1.59", "Te 1.59 1.59 -1.59", "Te 1.59 -1.59 1.59", "Te -1.59 1.59 1.59"]}, "Bader_charges_and_volumes_in_HSE06": "Nb +1.25 e and 22.3 Å³", "elastic_dipole_eV": {"HSE06": [0.6, 0.6, 0.6, 0.0, 0.0, 0.0], "DD-r²SCAN": [0.8, 0.8, 0.8, 0.0, 0.0, 0.0], "r²SCAN": [0.7, 0.7, 0.7, 0.0, 0.0, 0.0]}, "relaxation_volume_Å3": {"HSE06": 2.6, "DD-r²SCAN": 3.2, "r²SCAN": 2.6}, "relaxation_volume_with_the_Fermi_level_at_the_conduction_band_Å3": {"HSE06": 16.4, "DD-r²SCAN": 16.6, "r²SCAN": 15.3}, "slopes_of_the_formation_energy": {"meV_per_%_of_biaxial_strain": {"(0 0 1), (0 1 0), (1 0 0)": {"HSE06": -5, "DD-r²SCAN": -5, "r²SCAN": -4}}, "meV_per_%_of_strain_under_uniaxial_stress": {"[1 1 0], [1 -1 0], [1 0 -1], [0 1 1], [0 1 -1], [1 0 1]": {"HSE06": -2, "DD-r²SCAN": -3, "r²SCAN": -2}}}}], "levels": [{"transition": "(+2/+1)", "notes": ["In r²SCAN it lies outside the gap."], "above_the_valence_band_eV": {"HSE06": 0.11, "DD-r²SCAN": 0.14, "r²SCAN": -0.01}, "growth_of_its_distance_from_the_valence_band_meV_per_GPa": {"HSE06": -61, "DD-r²SCAN": -55, "r²SCAN": -55}, "growth_of_its_distance_from_the_conduction_band_meV_per_GPa": {"HSE06": 147, "DD-r²SCAN": 139, "r²SCAN": 135}}], "agreement_of_the_methods": "Each of the defect's volumes and slopes has 3 methods. Of the 10 that aren't close to zero, they agree on every sign, and their range is a median 9% of the largest size. They agree on the order of the charges' volumes.", "series_in_HSE06": {"hydrostatic_pressure": {"volume_change_%": [-1.5, 0.0, 1.5], "pressure_GPa": [0.61, 0.0, -0.57], "band_gap_eV": [1.552, 1.501, 1.45], "charge_+2": {"change_in_formation_energy_meV": [46, 0, -46], "the_same_at_the_conduction_band_meV": [149, 0, -148], "mean_distance_from_Nb_to_its_4_nearest_Te_Å": [2.685, 2.692, 2.698]}, "charge_+1": {"change_in_formation_energy_meV": [10, 0, -9], "the_same_at_the_conduction_band_meV": [62, 0, -60], "mean_distance_from_Nb_to_its_4_nearest_Te_Å": [2.75, 2.76, 2.77]}, "(+2/+1)_above_the_valence_band_eV": [0.074, 0.11, 0.147]}, "biaxial_strain_on_(0 0 1)_unless_another_is_named": {"strain_%": [-2.0, -1.0, 0.0, 1.0, 2.0], "stress_GPa": [-0.88, -0.43, 0.0, 0.41, 0.79], "volume_change_per_unit_strain": 0.7, "band_gap_eV": [1.487, 1.497, 1.501, 1.427, 1.356], "rise_of_the_valence_top_beyond_its_mean_slope_meV": [56, 27, 0, 48, 92], "what_spin–orbit_coupling_would_add_to_that_rise_meV": [2, 1, 0, -23, -43], "charge_+2": {"plane": ["(0 0 1)", "(0 0 1)", null, "(0 1 0)", "(0 1 0)"], "change_in_formation_energy_meV": [143, 72, 0, 73, 132], "the_same_at_the_conduction_band_meV": [116, 64, 0, -75, -157], "mean_distance_from_Nb_to_its_4_nearest_Te_Å": [2.688, 2.69, 2.692, 2.695, 2.699]}, "charge_+1": {"change_in_formation_energy_meV": [62, 30, 0, 43, 80], "the_same_at_the_conduction_band_meV": [48, 27, 0, -30, -64], "mean_distance_from_Nb_to_its_4_nearest_Te_Å": [2.752, 2.756, 2.76, 2.764, 2.769]}, "(+2/+1)_above_the_valence_band_eV": [0.029, 0.069, 0.11, 0.081, 0.059]}, "uniaxial_stress_along_[1 1 0]_unless_another_is_named": {"strain_%": [-1.0, 0.0, 1.0], "stress_GPa": [-0.42, 0.0, 0.41], "volume_change_per_unit_strain": 0.35, "band_gap_eV": [1.472, 1.501, 1.464], "rise_of_the_valence_top_beyond_its_mean_slope_meV": [40, 0, 24], "what_spin–orbit_coupling_would_add_to_that_rise_meV": [-18, 0, -5], "charge_+2": {"direction": ["[1 1 0]", null, "[1 0 -1]"], "change_in_formation_energy_meV": [88, 0, 35], "the_same_at_the_conduction_band_meV": [31, 0, -38], "mean_distance_from_Nb_to_its_4_nearest_Te_Å": [2.691, 2.692, 2.693]}, "charge_+1": {"change_in_formation_energy_meV": [42, 0, 21], "the_same_at_the_conduction_band_meV": [13, 0, -15], "mean_distance_from_Nb_to_its_4_nearest_Te_Å": [2.758, 2.76, 2.763]}, "(+2/+1)_above_the_valence_band_eV": [0.063, 0.11, 0.096]}}, "run_times": ["HSE06 relaxation and search for lower states of the perfect supercell, in the DFT code (256 atoms): 171 s on one H100.", "HSE06 relaxation and search for lower states, in the DFT code, 2 runs (256 atoms): 194 to 528 s each on one H100.", "HSE06 relaxations and searches for lower states under strain of the perfect supercell, in the DFT code, 5 runs (256 atoms): 313 to 651 s each on one H100.", "HSE06 relaxations and searches for lower states under strain, in the DFT code, 2 runs (256 atoms): 1,390 to 3,191 s each on one H100.", "DD-r²SCAN relaxation and search for lower states of the perfect supercell, in the DFT code (256 atoms): 246 s on one H100.", "DD-r²SCAN relaxation and search for lower states, in the DFT code, 2 runs (256 atoms): 283 to 597 s each on one H100.", "r²SCAN relaxation and search for lower states of the perfect supercell, in the DFT code (256 atoms): 874 s on 32 vCPUs (Intel Xeon).", "r²SCAN relaxation and search for lower states, in the DFT code, in which at least one calculation stopped for want of memory (256 atoms): 3,549 s on 32 vCPUs (AMD EPYC 9755).", "r²SCAN relaxation and search for lower states, in the DFT code, 2 runs (256 atoms): 1,837 to 2,561 s each on 32 vCPUs (AMD EPYC, AMD EPYC 9755)."]}